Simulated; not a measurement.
{"fragment": "Ti(CH3CH(CH3)O)2", "formula": "TiC6H14O2", "face": "C54-TiSi₂(131)", "about": "Part of a network of reactions for the thermal atomic layer deposition of TiSi2 on itself. The slab was cut from the crystal at rev-vdW-DF2's lattice (a = 4.805, b = 8.267, c = 8.541 Å), and is 7.5 Å thick, with its lowest 50% of atoms held and Si and Ti outermost. In rev-vdW-DF2 its surface energy is 10% above that of the lowest face that was tried, (111), at chemical potentials midway between those of the film's equilibria with its two neighbouring solids. In rev-vdW-DF2's tests of this slab with Cl, CO and an adatom, a finer k-mesh than the energies' moved an energy of adsorption by up to 0.01 eV (0.8%), a wider cell (where the site was the same) by 0.008 eV (0.5%), and more held layers by 0.01 eV (0.7%), where the percentages are of those energies' mean size. By rev-vdW-DF2's static energies this ending would take up more Si even at the film's Si-poor limit, so a lone fragment here binds to a face that would probably be partly covered. The film is taken to be this form of the crystal, though it may grow in another, or be amorphous.", "method": "Plane-wave PAW DFT. rev-vdW-DF2 made the structures and vibrations, from starts that learned potentials proposed, and r²SCAN+rVV10, optB88-vdW and RPBE are single points on those structures. optB88-vdW is close kin to rev-vdW-DF2, so their agreement shows little, and RPBE has no dispersion, so it binds large fragments too weakly. A star marks what is adsorbed. Each fragment is alone in its cell on a clean face, where a film that grows is crowded and rough. Energies are electronic, with no zero-point energy unless they say so. The slab is Ti24Si48, with its lowest 36 atoms held, in a cell of 1.11 nm² by 25 Å, with a dipole correction. Its k-mesh is 2×2 shifted for structures and 3×3 shifted for energies, which are extrapolated from a Gaussian smearing of 0.2 eV. Each energy had a search for lower electronic states. rev-vdW-DF2's also tested for a magnet, and the other methods have spin only where it found one. Free molecules and solids were relaxed in rev-vdW-DF2 too, in cells and meshes of their own, and each method has one cutoff for them and the slab. Atoms count as bonded within 1.22 times the sum of their covalent radii plus 0.1 Å, and hollows of different stacking aren't told apart. Wavenumbers are with the slab held still, so by the reduced mass the stretch of a bond to one of its atoms is too low, by up to about half where that atom is much the lighter.", "search": "The learned potential PET-MAD relaxed 112 starts, which were made by docking it at random sites. It then tried 96 changes to the lowest. Another learned potential relaxed 144 more starts. DFT relaxed 5 of the proposed structures.", "known_errors": ["Against 9 binding energies of H, O and small molecules on Ru, Rh and Ir, derived from measurements, the mean absolute error was 0.33 eV (29% of the mean size) in rev-vdW-DF2, 0.49 (43%) in r²SCAN+rVV10, 0.33 (29%) in optB88-vdW and 0.29 (25%) in RPBE. In rev-vdW-DF2, all of them were too strong. RPBE's error is mostly that of NH₃ and two alkanes, which it binds too weakly or not at all. In rev-vdW-DF2, 7 differences between them of over 0.2 eV (0.61 on average) were 25% off, and 100% had the right sign. So rev-vdW-DF2 missed our pass mark (0.2 eV and 25%, with differences under 50% off and 85% right in sign). Trends between faces are barely tested. No measured case had a halogen, a precursor or a large ligand, or was on Mo or a compound.", "In all 26 whole reactions that were checked against tabulated enthalpies (of metal halides, carbonyls and RuO₄), all four methods put the way from the gaseous precursor to the film too far uphill, by a mean 1.6 to 1.9 eV a molecule (47% to 57% of the mean size). Their spread doesn't show this error, and how it's shared among the steps is unknown.", "A random 75 early fragments were searched again, about three times as hard and from another seed. In rev-vdW-DF2 that found a state over 0.1 eV lower (3% of a mean formation energy) in 6 of them, by at most 0.8 eV. The larger ones among them had had about 50 to 65 starts on PET-MAD, where later ones have 112."], "formation_energy_eV": {"reaction": "Ti(solid) + 6 CH4(g) + 2 H2O(g) → Ti(CH3CH(CH3)O)2* + 7 H2(g)", "rev-vdW-DF2": -0.99, "r²SCAN+rVV10": -0.81, "optB88-vdW": -1.3, "RPBE": 1.54, "range": "2.84 eV, 245% of their mean size (0.49 eV without RPBE)", "signs": "differ, but only by RPBE's"}, "in_rev-vdW-DF2": {"bonded": "Ti to 3 Si and 2 Ti; O to 1 Ti (×2)", "bonds_to_the_slab_Å": {"Ti1–Si(s)": [2.52, 2.56, 2.79], "Ti1–Ti(s)": [2.87, 2.91], "O12–Ti(s)": [2.02], "O23–Ti(s)": [2.03]}, "own_bonds_Å": {"C2–C6": 1.52, "C6–C8": 1.52, "Ti1–O12": 1.98, "C6–O12": 1.45, "C13–C17": 1.52, "C17–C19": 1.52, "Ti1–O23": 1.99, "C17–O23": 1.45}, "bader_charge_e": 0.11, "bader_charges_e": {"Ti1": 1.45, "C2": 0.03, "C6": 0.46, "C8": 0.0, "O12": -1.17, "C13": -0.04, "C17": 0.47, "C19": 0.03, "O23": -1.16}, "work_function_eV": {"clean": 4.38, "with_it": 3.19}, "d_band_centre_of_the_bonded_atoms_when_clean_eV": 0.95, "largest_move_of_a_slab_atom_Å": 0.16, "wavenumbers_cm-1": "34 38 46 56 64 103 125 131 143 172 193 209 225 230 244 269 282 302 340 380 396 498 509 517 528 809 816 894 904 906 911 913 920 1082 1086 1119 1129 1145 1149 1309 1313 1321 1326 1341 1346 1360 1363 1422 1426 1428 1430 1440 1445 1447 1452 2869 2886 2887 2920 2936 2936 2940 2986 2998 3005 3007 3010 3012 3021", "poses_and_their_eV_above_it_on_the_structures_mesh": [["Ti to 3 Si and 2 Ti; O to 1 Ti (×2)", 0.0], ["Ti to 3 Si and 2 Ti; O to 1 Ti (×2)", 0.05], ["Ti to 3 Si and 2 Ti; O to 1 Ti (×2)", 0.1]], "structure_Å": "Ti1 0.00 0.00 1.47; C2 3.33 1.31 3.71; H3 3.88 1.91 2.96; H4 4.04 0.99 4.49; H5 2.56 1.95 4.17; C6 2.70 0.10 3.05; H7 3.48 -0.51 2.56; C8 1.91 -0.78 4.01; H9 1.45 -1.63 3.47; H10 1.13 -0.20 4.52; H11 2.58 -1.20 4.77; O12 1.82 0.57 1.99; C13 -2.03 0.02 3.51; H14 -2.82 0.22 4.26; H15 -1.06 0.24 3.99; H16 -2.21 0.73 2.68; C17 -2.09 -1.42 3.02; H18 -3.08 -1.59 2.55; C19 -1.86 -2.45 4.11; H20 -0.88 -2.29 4.60; H21 -1.87 -3.46 3.68; H22 -2.65 -2.39 4.87; O23 -1.08 -1.59 1.99; Si(s) 0.83 -1.01 -0.68; Si(s) -1.89 0.25 -0.56; Si(s) -0.29 2.12 0.07; Ti(s) 2.30 0.96 0.06; Ti(s) -1.33 -2.17 0.06"}, "run_times": ["a search for a fragment's poses with the learned potential PET-MAD (95 atoms): 1,161 s on 16 vCPUs (Intel Xeon).", "relaxations with a learned potential, and not DFT (95 atoms): 43 s on one shared H100.", "rev-vdW-DF2 relaxation of a slab, 6 runs (72 to 95 atoms): 31 to 628 s each on 16 vCPUs (AMD EPYC, Intel Xeon).", "rev-vdW-DF2 single point on a slab, with a search for lower electronic states, 3 runs (72 to 95 atoms): 14 to 344 s each on 16 vCPUs (AMD EPYC).", "r²SCAN+rVV10 single point on a slab, with a search for lower electronic states, 2 runs (72 to 95 atoms): 104 to 130 s each on 16 vCPUs (AMD EPYC, Intel Xeon).", "optB88-vdW single point on a slab, with a search for lower electronic states, 2 runs (72 to 95 atoms): 31 to 55 s each on 16 vCPUs (AMD EPYC, Intel Xeon).", "RPBE single point on a slab, with a search for lower electronic states, 2 runs (72 to 95 atoms): 26 to 40 s each on 16 vCPUs (AMD EPYC, Intel Xeon).", "rev-vdW-DF2 force constants of an adsorbate by finite differences in the DFT code, 4 runs (95 atoms): 492 to 1,506 s each on 16 vCPUs (AMD EPYC, Intel Xeon)."]}